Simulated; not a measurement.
{"formula": "BaGaAl", "space_group": "Cm", "property": "plasma frequency and Fermi velocity", "method": {"name": "r²SCAN", "program": "The DFT code and BoltzTraP2 26.3.1", "known_error": "In our tests on 28 metals, its plasma frequencies missed the measured ones by 13% in the median and were mostly too high, most of all in the magnets Fe and FeSn, at 1.7 and 2.6 times the measured."}, "notes": ["BoltzTraP2 interpolated the bands from 947 irreducible k-points. The sums over the Fermi surface are at 300 K, without spin–orbit coupling. The plasma frequency is Drude's, unscreened. All electrons are taken to have one mean free path λ, which isn't calculated. Correlations that make electrons heavier are left out."], "caution": "The crystal's structure or ground state is in some doubt; see the notes after the results.", "values": {"plasma_frequency_eV": 3.14, "rms_fermi_velocity_1e5_m_per_s": 4.68, "resistivity_times_mean_free_path_1e-16_ohm_m2": 25.4, "lowest_plasma_frequency_eV": 2.2, "highest_plasma_frequency_eV": 3.94, "resistivity_times_mean_free_path_along_best_axis_1e-16_ohm_m2": 17.5, "resistivity_times_mean_free_path_along_worst_axis_1e-16_ohm_m2": 47.0}, "structure": {"cell": {"a": 11.812, "b": 4.387, "c": 8.013, "beta": 125.86}, "sites": [["Ba", "2a", 0, 0, 0], ["Ba", "2a", 0.1216, 0, 0.6733], ["Ga", "2a", 0.3472, 0, 0.511], ["Ga", "2a", 0.4302, 0, 0.2669], ["Al", "2a", 0.6978, 0, 0.4118], ["Al", "2a", 0.7833, 0, 0.1701]], "relaxed_in": "r²SCAN", "starting_structure": "a calculated one from the Alexandria database"}, "ground_state": {"method": "r²SCAN", "program": "dft", "energy_above_hull_meV_per_atom": 29, "magnetic_order": "none"}, "notes_on_the_results": {"notes": ["The plasma frequency is 3.94 eV along b, 3.03 at 6° from a and 2.20 at 6° from the normal to the ab plane, with a root mean square of 3.14. On their own k-mesh, these sums have 0.48 states per eV and atom at the Fermi level.", "The resistivity times λ is 17.5 × 10⁻¹⁶ Ω m² along b, 25.2 at 3° from a and 47.0 at 3° from the normal to the ab plane, with a harmonic mean of 25.4.", "The remaining notes are on the crystal's structure and ground state.", "The crystal lies 29 meV per atom above another structure of this formula, one from Alexandria in space group P4/nmm."]}, "run_times": {"this_property": ["r²SCAN single point with band energies (6 atoms, 288 k-points, bands at 128 k-points): 37 s on 4 vCPUs (Intel Xeon).", "r²SCAN single point with band energies, 4 runs (6 atoms, 288 k-points): from 7 s (bands at 320 k-points) to 36 s (bands at 947 k-points) on 16 vCPUs, summing to 63 s.", "BoltzTraP2, band interpolation and Boltzmann transport, 3 runs (6 atoms, 4 bands): from 2 s (128 irreducible k-points) to 5 s (947 irreducible k-points) on 4 vCPUs (AMD EPYC), summing to 10 s.", "Together these used 20 vCPU-minutes."]}}